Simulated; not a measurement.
{"formula": "Na3Tl(PO4)2", "space_group": "C2/m", "property": "refractive index and optical absorption", "method": {"name": "r²SCAN by independent particles, moved to HSE06's gap, without excitons, local fields, phonons or spin–orbit coupling", "program": "dft", "known_error": "In our tests on 54 crystals with direct gaps over 1.2 eV, it missed the refractive index measured below the gap by 3% on average, while Abbe numbers were about a quarter too high, and absorption near the edge was often only half the measured."}, "notes": ["If p, d or f levels of Tl form a band edge, spin–orbit coupling mixes them, which can brighten a weak or forbidden transition, though not one that parity forbids.", "The onsets share the error of HSE06's gap. In our tests on 150 semiconductors to which it gave 1 to 4 eV, HSE06 missed the measured gap by 0.3 eV on average, and was up to about 1 eV too narrow in ionic ones.", "The remaining notes are on the crystal's structure and ground state.", "The gap in r²SCAN is typically 20 to 30% too narrow, by our tests."], "structure": {"cell": {"a": 8.742, "b": 5.545, "c": 7.022, "beta": 90.67}, "sites": [["Na", "2a", 0, 0, 0], ["Na", "4i", 0.3122, 0, 0.2065], ["Tl", "2c", 0, 0, 0.5], ["P", "4i", 0.3465, 0, 0.7235], ["O", "4i", 0.2414, 0, 0.8925], ["O", "4i", 0.2565, 0, 0.5334], ["O", "8j", 0.0467, 0.2736, 0.2661]], "relaxed_in": "r²SCAN", "starting_structure": "a calculated one, made by putting other elements into a structure from the Materials Project or the Crystallography Open Database and relaxing it with the learned potential PET-OMat"}, "values": {"refractive_index_at_long_wavelengths": 1.71, "electronic_permittivity": 2.91, "refractive_index_at_589_nm": 1.74, "refractive_index_at_589_nm_by_polarisation": {"at 33° from c": 1.71, "along b": 1.73, "at 32° from a": 1.78}, "birefringence_at_long_wavelengths": 0.058, "birefringence_at_589_nm": 0.069, "abbe_number": 32, "onset_of_direct_absorption_at_1_per_μm_eV": 4.43, "onset_above_band_gap_eV": 0.82, "onset_of_direct_absorption_at_10_per_μm_eV": 4.75, "direct_absorption_at_589_nm_per_μm": 0, "efficiency_of_an_ideal_solar_cell_0.5_μm_thick_by_direct_absorption_percent": 0.0}, "ground_state": {"method": "r²SCAN", "program": "dft", "energy_above_hull_meV_per_atom": 0, "magnetic_order": "none"}, "notes_on_the_results": {"notes": ["Every transition is moved up by 1.13 eV, which makes the least direct gap 3.93 eV, as in HSE06. The band gap in HSE06 is 3.61 eV, and without phonons nothing is absorbed between the two.", "The transition across r²SCAN's least direct gap, at Γ, is weak: its Kane energy 2|p|²/m is 0.01 eV, as a mean over polarisations. The first transition at that point whose mean Kane energy is 1 eV or more lies 1.37 eV higher.", "Direct absorption that is under 1 per μm, but can still matter in a thick piece, begins at the least direct gap of 3.93 eV.", "The polarisations' onsets lie close together: their spread, from where one reaches 1 per μm to where all do, is 0.06 eV.", "Up to 11 eV, the mean ε₂, smoothed by 0.1 eV, has 5 peaks, of which the lowest in energy and the most prominent are 2.0 at 5.1 eV, 1.5 at 6.0 eV, 1.2 at 7.5 eV and 2.3 at 10.0 eV."]}, "run_times": {"this_property": ["HSE06 single point with band energies (14 atoms, 64 k-points, bands at 4 k-points): 9 s on 16 vCPUs (AMD EPYC).", "r²SCAN single point with independent-particle optics (14 atoms, 96 k-points, 48-point k-mesh for the optics, 88 bands, k·p interpolation between the k-points): 73 s on 4 vCPUs (Intel Xeon).", "r²SCAN single point with independent-particle optics (14 atoms, 96 k-points, 1 k-point for the optics, 22 empty bands): 19 s on 4 vCPUs (Intel Xeon).", "Together these used 8.5 vCPU-minutes."]}}